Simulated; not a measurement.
{"formula": "Pt3Zn7", "space_group": "C2/m", "property": "optical response and colour of a metal", "method": {"name": "r²SCAN", "program": "dft", "known_error": "In our tests on 21 metals, its reflectance near 633 nm missed the measured one by 4 percentage points in the median, but by 19 to 28 in copper, TiN and AuAl₂, and in an earlier test by 38 in VN."}, "notes": ["The spectrum is that of independent particles, without local fields or spin–orbit coupling. The free electrons' damping isn't calculated, but taken as 0.1 eV. The transitions between bands are smeared by 0.1 eV, and their lifetimes, which would smooth peaks and dips, are left out.", "A reflectance is a flat surface's at normal incidence, and the colour is that of its mirror reflection in daylight. They and ε are means over polarisations. The film is free-standing and has that mean ε, and the sunlight is AM1.5G. The sphere is far smaller than the wavelength, and a value for a range is a mean over photon energy.", "The lowest plasmon is taken as the first energy at which ε₁ rises through zero with an ε₂ under 2, or under 5 if that zero is sharp. The strongest peak of energy loss can lie far higher. Over 8 eV ε₁ often grazes zero, so the plasmon can be many eV wide, and another zero could have counted. Its energy hasn't been tested against measurement."], "values": {"unscreened_plasma_energy_of_free_electrons_eV": 6.97, "least_unscreened_plasma_energy_over_polarisations_eV": 6.52, "polarisation_of_plasmon_and_onset": "in the direction in which the crystal conducts best", "lowest_plasmon_eV": 15.3, "interband_onset_eV": null, "reflectance_percent": {"450 nm": 50, "550 nm": 58, "633 nm": 71, "650 nm": 73}, "permittivity_at_633_nm": {"ε1": -11, "ε2": 10}, "interband_ε2": {"0.5 eV": 101, "0.75 eV": 48, "1 eV": 27, "1.25 eV": 16, "1.5 eV": 13, "2 eV": 9.2, "3 eV": 10, "5 eV": 7.7}, "plasmonic_quality_−ε1/ε2_at_633_nm": 1.1, "colour_CIELAB": {"L*": 82, "a*": 5, "b*": 9, "C*": 10}, "sunlight_absorbed_by_an_opaque_piece_percent": 27, "daylight_through_a_10_nm_film_percent": 36, "width_of_hyperbolic_range_eV": 0.0, "absorption_of_a_small_sphere_in_water_um2_per_um3": {"400 to 700 nm": 23, "700 to 1350 nm": 2.8}, "mean_interband_ε2_from_800_to_2500_nm": 35}, "structure": {"cell": {"a": 13.905, "b": 3.858, "c": 5.387, "beta": 102.83}, "sites": [["Pt", "2a", 0, 0, 0], ["Pt", "4i", 0.1934, 0, 0.6232], ["Zn", "2c", 0, 0, 0.5], ["Zn", "4i", 0.2004, 0, 0.1178], ["Zn", "4i", 0.3944, 0, 0.6914], ["Zn", "4i", 0.4029, 0, 0.1963]], "relaxed_in": "r²SCAN", "starting_structure": "a calculated one from the Alexandria database"}, "ground_state": {"method": "r²SCAN", "program": "dft", "energy_above_hull_meV_per_atom": 39, "magnetic_order": "none"}, "notes_on_the_results": {"notes": ["The free electrons' plasma energy is 6.97 eV (7.3 along c, 7.1 along b and 6.5 perpendicular to the bc plane). The plasmon is given for light polarised in the direction in which the crystal conducts best. With the transitions between bands, the lowest plasmon lies at 15.30 eV, where that polarisation's ε₁ rises through zero and ε₂, with the free electrons' part, is 1.3.", "For light polarised in the direction in which the crystal conducts best, the ε₂ of the transitions between bands is already over 1 at 0.3 eV, the lowest energy that is looked at, so no onset is given. A clear window, in which it stays under 1 just above the plasmon, is looked for only where the plasmon lies under 5 eV.", "At 633 nm, depending on the polarisation, the reflectance runs from 68 to 73%, a contrast of 5 points.", "The absorption of a small sphere of it in water has no strong, clear peak between 0.5 and 5 eV, but rises to 67 μm² per μm³ by 5 eV. The sphere's plasmon needs ε₁ near −3.5 and a small ε₂.", "From 3.95 eV to 4.50 eV, ε₁ is negative for one polarisation and positive for another. But to count as hyperbolic it has to be larger in size than ε₂ in both, and no such range is 0.05 eV wide. Within that stretch it comes nearest at 4.16 eV, where ε is −2.4 + 7.8i at 48° from a and 0.33 + 8.3i at 36° from c."]}, "run_times": {"this_property": ["r²SCAN single point with independent-particle optics (10 atoms, 450 k-points, 130 bands, k·p interpolation between the k-points): 62 s on 16 vCPUs (AMD EPYC)."]}}